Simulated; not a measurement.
{"material": "amorphous B₅₈Si₂₇Al₁₅ oxide", "nominal_atomic_percent": {"Al": 5.69, "B": 22.01, "O": 62.05, "Si": 10.25}, "how_its_cells_were_made": "The learned potential PET-MAD-S 1.6 cooled 6 melts of about 101 atoms (starting temperature 3800 to 4400 K) at 100 to 120 K/ps, with its pressure corrected to DFT's, to 45% of their starting temperature, and then to 300 K in a few ps. VASP, in r²SCAN+rVV10 without spin, then relaxed each glass's atoms and volume at 0 K. Springs kept the hot anions from pairing. So fast a quench leaves more disorder than a real glass has, and the composition may really crystallise or unmix.", "cell": "Number 1 of 6. One cell's values scatter about the glass's.", "atoms_in_the_cell": {"Al": 6, "B": 22, "O": 62, "Si": 10}, "structure": {"method": "A learned potential's quench, last relaxed in r²SCAN+rVV10 by our DFT code.", "cubic_cell_side_angstrom": 10.945, "positions_angstrom": {"Al": [[8.67, 2.51, 9.97], [3.7, 7.93, 6.43], [5.62, 5.8, 4.79], [8.72, 1.96, 1.99], [10.65, 10.49, 3.21], [0.66, 3.3, 8.7]], "B": [[5.54, 8.62, 5.26], [8.01, 5.19, 5.51], [10.0, 6.35, 1.31], [7.78, 6.25, 0.34], [10.43, 0.11, 0.64], [1.12, 7.41, 5.55], [2.84, 6.04, 4.36], [3.74, 1.63, 0.55], [7.36, 7.63, 9.33], [10.93, 5.67, 7.15], [10.28, 9.11, 5.48], [1.28, 5.93, 2.24], [7.73, 0.21, 8.92], [5.74, 7.26, 1.15], [5.18, 1.8, 7.65], [4.06, 4.66, 9.42], [10.63, 8.75, 1.08], [6.36, 3.63, 8.92], [5.77, 9.5, 9.39], [6.34, 7.95, 3.16], [3.16, 2.27, 9.17], [5.84, 2.17, 1.59]], "O": [[5.21, 1.11, 6.44], [1.8, 1.95, 8.34], [2.49, 8.17, 10.48], [4.42, 9.69, 9.43], [3.32, 1.0, 1.71], [7.54, 3.72, 9.56], [0.26, 1.07, 0.09], [6.25, 6.66, 3.46], [8.12, 6.55, 5.8], [5.0, 2.17, 0.48], [10.45, 9.78, 0.17], [9.5, 2.83, 0.61], [2.66, 0.14, 6.5], [0.35, 3.18, 4.61], [7.67, 7.81, 8.02], [3.16, 3.7, 9.1], [7.14, 2.07, 1.41], [8.99, 2.54, 3.55], [9.69, 0.4, 1.84], [6.29, 8.31, 9.85], [6.24, 8.94, 4.18], [0.13, 0.34, 7.26], [0.86, 0.76, 3.58], [9.79, 10.01, 4.63], [2.89, 1.74, 10.46], [0.69, 3.67, 10.38], [5.28, 2.24, 2.86], [6.2, 2.65, 7.94], [0.67, 8.65, 5.3], [2.03, 6.14, 1.13], [9.98, 2.36, 8.62], [8.1, 6.78, 10.08], [3.95, 5.38, 4.57], [9.43, 2.0, 6.06], [6.55, 10.46, 8.86], [0.83, 2.91, 2.01], [6.77, 4.67, 5.37], [2.76, 2.58, 3.76], [3.59, 5.84, 9.95], [5.4, 4.58, 9.17], [4.6, 9.48, 5.92], [4.16, 1.55, 8.48], [4.38, 7.27, 1.11], [5.28, 7.36, 5.81], [10.88, 5.74, 2.17], [9.84, 6.23, 7.76], [9.59, 8.61, 6.53], [6.46, 6.2, 0.7], [10.3, 7.5, 0.65], [9.18, 4.5, 5.38], [8.47, 0.28, 7.76], [8.76, 5.79, 1.18], [6.35, 8.33, 1.85], [0.59, 4.56, 7.56], [1.93, 10.24, 8.89], [0.51, 6.34, 6.04], [4.02, 0.33, 4.2], [2.55, 7.21, 5.26], [8.12, 0.87, 10.03], [1.85, 5.85, 3.49], [3.0, 8.05, 7.92], [0.12, 9.03, 2.33]], "Si": [[8.84, 7.29, 7.04], [9.69, 3.05, 4.87], [3.14, 6.82, 0.19], [2.96, 9.04, 9.21], [1.66, 0.41, 7.76], [3.85, 1.55, 3.14], [1.17, 2.32, 3.5], [0.22, 2.66, 0.55], [4.1, 0.16, 5.78], [9.72, 1.23, 7.41]]}}, "density": {"method": "The volume that VASP's r²SCAN+rVV10 gave after the learned potential's quench.", "known_error": "It was 4% from the measured density (root mean square) in 45 oxide glasses and dense films.", "g_per_cm3": 2.12}, "thermal_conductivity": {"method": "Calculated by the harmonic theory of Allen and Feldman, in r²SCAN+rVV10 without spin, by our plane-wave PAW DFT code. That relaxed the cell's atoms again at its volume, to 0.003 eV/Å, and found its force constants by perturbation theory, at 500 eV and Γ. They were interpolated to 4×4×4 wavevectors, with the long-ranged forces of the Born charges. A mode's diffusivity sums its couplings to the others by the heat flux, and we gave that sum's delta function a Gaussian's standard deviation of 1.9 meV, which is four spacings of the lower half of the modes. The modes have Bose–Einstein statistics, and the structure is frozen at every temperature. Anharmonicity, the long free paths of sound waves, any electrons' heat and a film's interfaces are left out.", "known_error": "It usually reads low, and it failed its check on films. For about 55 bulk oxide glasses at room temperature, it gave a median 0.8 of the measured value, and 0.65 to 1.1 for eight in ten. About a quarter of those were measured as diffusivities, which we multiplied by our own heat capacities. For 19 oxide and nitride films the median was 0.8 too, but that range was 0.5 to 1.6, and it predicted the changes between one laboratory's films no better than assuming none. In–Zn and In–Ga–Zn oxides read 0.45 to 0.75, and no oxide of Hf or Zr could be checked. Other temperatures are nearly unchecked, and the cold values can be much lower still, as Si₃N₄'s was at 100 K.", "at_300_k_w_per_m_k": 0.658, "along_x_y_and_z_at_300_k_w_per_m_k": [0.749, 0.53, 0.693], "by_temperature_w_per_m_k": {"100 K": 0.329, "150 K": 0.443, "200 K": 0.531, "250 K": 0.601, "300 K": 0.658, "400 K": 0.742, "500 K": 0.801, "600 K": 0.843}}, "dielectric_response": {"method": "Perturbation theory in r²SCAN+rVV10 by our DFT code, on a shifted 2×2×2 mesh, with the ions' part from the harmonic modes at Γ. One soft mode can dominate that part in a cell.", "known_error": "These weren't themselves checked against measurements. In 356 oxide cells both constants were a median 2% above those of a method in VASP, whose static constant erred by about 25% against measured oxides. That one was 1.6 to 1.8 times too high for five of nine films with much La or Zr, and only 0.4 to 0.6 of the four highest measured constants, those of Nb₂O₅, SrTa₂O₆, LaLuO₃ and a bismuth borate.", "electronic_dielectric_constant": 2.21, "static_dielectric_constant": 4.04, "mean_born_charges_e": {"Al": 2.67, "B": 2.21, "O": -1.57, "Si": 3.24}}, "run_times": ["r²SCAN+rVV10 relaxation, perturbation theory with a field and Allen–Feldman sums in our DFT code (100 atoms): 479 s on 16 vCPUs (AMD EPYC)."]}